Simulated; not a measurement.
{"material": "amorphous SiO₂/largely crystalline HfO₂ with an oxide layer of 75% Pm and 25% Ce", "family": "dipole layers between amorphous silica and largely crystalline hafnia", "design": {"dopant": "Ce", "codopant": "Pm", "share": 75}, "added_cations_1e14_per_cm2": {"Ce": 1.81, "Pm": 5.44}, "method": "Learned potentials made this structure. NEP89 quenched the two films, and PET-MAD relaxed them, and then, with every mass set to 25 u, melted the middle of the stack at 5000 K, held it at 3200 K for 4.5 ps, cooled it to 1400 K in 9 ps and then to 100 K, and relaxed it. r²SCAN in our DFT code at 500 eV (PAW, Γ point, dipole correction) then relaxed it for up to 12 steps, towards 0.12 eV/Å. Atoms tagged 0 stayed where the potentials put them, and those tagged 2 moved as one body. The undoped stacks' and crystalline oxides' values were calculated beforehand in our DFT code, with the same PAW files. A threshold shift is the vacuum step of a blank, which is the same stack with a layer of HfO₂, less this stack's. The learned potential is poor for open 4f shells, so it melted La in place of Pm, and only the DFT relaxation tells the two apart. There Pm is trivalent, with its 4f electrons held in the core, so their levels are left out of the gap.", "check_against_measurements": "This method missed its check: for six elements, differences between mean shifts were 0.32 V off, where 0.25 was allowed and predicting no change gives 0.44. That supports a large change's direction, and not its size. The other quantities are unchecked. No measured shift was compared for Ce. No measured shift was compared for Pm.", "limits": "There is no silicon channel, gate metal or fixed charge, and the layer was put at the interface by hand. The potentials have no explicit long-range electrostatics. PET-MAD's energies favour large dipoles more than r²SCAN's do, so it probably exaggerates differences between layers. The slab's free faces can set its gap. The melt's height is fixed by an assumed volume for each oxide, which the added thickness mostly repeats.", "note": "This is one small glass. Its step scatters from glass to glass by 0.6 to 1.2 V, depending on the layer, so only the mean of many is a prediction. A state's shares are as our DFT code divides it among the atoms, and another division would give other shares.", "caution": "Some of these results are doubtful; see the notes after them.", "zero_of_the_shifts": "The blank only adds HfO₂ to HfO₂, which should shift nothing, yet its vacuum step lies 0.26 ± 0.05 V from that of the stack with no layer, for an unknown cause. So the zero of these shifts is unsure by about that much, and those from the blank were mostly more negative than the measured ones.", "threshold_shift_of_all_cells_V": {"mean": -0.546, "standard_error": 0.064, "cells": 127, "mean_from_the_stack_with_no_layer": -0.279}, "r2SCAN": {"vacuum_step_hafnia_less_silica_eV": -1.688, "slab_gap_eV": 1.176, "highest_filled_state_shares": {"Si": 0.03, "O": 0.95, "Hf": 0.0, "Pm": 0.02, "Ce": 0.01}, "lowest_empty_state_shares": {"Si": 0.0, "O": 0.03, "Hf": 0.0, "Pm": 0.0, "Ce": 0.97}, "threshold_shift_V": 0.447, "largest_force_left_eV_per_angstrom": 0.091, "dopants": {"Ce": {"effective_coordination_number": 4.98, "oxygen_bond_angstrom": 2.243, "share_of_its_oxygens_on_Si": 0.5, "share_of_its_oxygens_on_Hf": 0.5}, "Pm": {"effective_coordination_number": 5.41, "oxygen_bond_angstrom": 2.392, "share_of_its_oxygens_on_Si": 0.53, "share_of_its_oxygens_on_Hf": 0.5}}, "Si_O_Si_bridges": 40, "oxygens_on_one_Si": 16, "O_O_bonds": 0}, "structure_from_the_learned_potentials": {"cell_angstrom": [10.5, 10.5, 29.0], "elements": "Si Si O O O O Si Si O Si Si Si O O Si O O O O O Si Si Si O Si Si O O Si Si O Si O O O O O Si Si O O O O O O O O O O O Si O Si O O O Si O O O Si O O O O O O O O Si Si O O O O O Hf Hf Hf O O O Hf O O O O O Hf O Hf O Hf O O O O Hf O O Hf O Hf Hf Hf O O Hf Hf O Hf O O O O O Hf O O O O O Hf Hf Hf O Hf O Hf O O O O O O Hf O O O O O Hf O Hf Pm O O O O Pm O O O O O Ce O Pm O Pm Ce Pm Pm O O", "tags": "111011101000100000101010100111110001000011100110010010100101111001100101112111111212122221212121122212221112112222121112212121122211112222221121111111111111111111111", "positions_angstrom": [[3.698, 9.067, 14.614], [9.9, 1.771, 8.847], [1.589, 5.697, 9.459], [2.651, 1.291, 7.125], [3.88, 9.516, 13.018], [0.345, 3.125, 8.779], [2.765, 8.938, 11.969], [8.625, 1.405, 6.016], [7.163, 9.46, 12.053], [2.862, 2.906, 7.056], [1.826, 6.92, 8.408], [10.411, 3.842, 5.966], [1.283, 8.915, 12.547], [6.499, 3.457, 7.289], [7.624, 4.631, 7.333], [4.256, 3.054, 6.134], [7.015, 5.874, 6.509], [8.949, 10.359, 5.593], [2.428, 5.484, 12.576], [7.37, 8.236, 5.467], [10.314, 8.379, 12.926], [3.783, 0.12, 7.162], [0.829, 4.284, 9.878], [3.461, 9.398, 6.131], [7.918, 8.106, 11.538], [7.291, 8.768, 8.674], [8.755, 1.414, 7.659], [9.237, 1.831, 13.252], [1.816, 0.794, 15.523], [8.436, 4.027, 10.197], [0.207, 3.939, 13.837], [3.746, 6.056, 11.889], [2.096, 7.242, 5.262], [6.136, 8.044, 7.783], [7.091, 1.838, 5.529], [4.975, 5.937, 12.925], [9.135, 4.276, 6.878], [0.604, 6.722, 5.75], [6.324, 7.329, 6.32], [3.176, 3.6, 8.514], [4.469, 2.458, 10.669], [10.44, 6.888, 13.548], [8.786, 2.391, 9.936], [7.843, 4.937, 8.897], [9.776, 2.42, 5.384], [7.402, 7.869, 10.022], [1.54, 8.439, 9.024], [1.421, 3.504, 6.549], [3.222, 7.095, 7.585], [3.262, 0.034, 15.342], [3.409, 7.758, 6.107], [8.639, 8.682, 7.714], [10.423, 2.39, 14.189], [4.869, 7.239, 5.598], [2.663, 10.109, 10.809], [10.0, 7.893, 5.484], [8.78, 8.806, 6.066], [0.666, 0.521, 9.093], [7.026, 10.352, 8.921], [7.556, 4.155, 11.538], [3.484, 3.61, 10.129], [3.404, 7.588, 11.327], [1.958, 3.492, 10.734], [5.224, 0.85, 6.938], [3.758, 9.966, 8.624], [9.466, 9.387, 13.909], [9.922, 4.683, 10.614], [0.204, 5.249, 5.129], [0.657, 6.54, 7.367], [2.002, 9.968, 9.321], [5.748, 2.313, 6.417], [9.522, 8.411, 11.496], [8.724, 5.846, 15.427], [8.963, 6.355, 19.537], [7.838, 2.563, 23.866], [8.613, 0.905, 17.883], [9.242, 5.878, 17.318], [2.014, 5.879, 18.251], [4.527, 7.807, 19.856], [0.722, 1.602, 19.067], [2.566, 7.968, 14.672], [2.588, 6.068, 23.859], [0.032, 7.886, 19.748], [10.28, 2.566, 23.808], [3.543, 9.391, 19.287], [7.84, 6.062, 23.861], [2.582, 9.567, 23.863], [10.234, 7.819, 21.852], [8.985, 7.815, 23.438], [6.449, 6.124, 20.245], [6.398, 9.563, 22.338], [0.414, 7.336, 17.844], [8.986, 0.812, 23.44], [1.154, 6.277, 20.174], [7.511, 4.31, 22.049], [2.352, 3.861, 18.302], [6.176, 3.188, 20.042], [3.732, 0.814, 23.439], [4.984, 0.813, 21.854], [7.513, 0.811, 22.052], [0.6, 3.033, 17.494], [4.985, 7.812, 21.852], [3.732, 7.816, 23.436], [3.734, 4.315, 23.44], [9.416, 0.832, 19.714], [9.943, 2.436, 15.803], [8.641, 2.502, 20.276], [1.149, 6.068, 22.332], [7.437, 7.751, 19.27], [3.649, 5.981, 19.674], [6.398, 6.062, 22.337], [7.512, 7.814, 22.05], [4.984, 4.313, 21.855], [10.236, 0.814, 21.853], [6.222, 9.148, 20.172], [10.281, 6.067, 23.806], [3.984, 2.946, 16.765], [6.355, 1.393, 12.585], [7.64, 0.418, 15.322], [2.262, 7.818, 22.044], [2.263, 0.817, 22.047], [1.032, 9.661, 20.201], [6.397, 2.56, 22.339], [7.886, 0.4, 13.378], [1.146, 9.568, 22.333], [5.634, 1.809, 16.561], [4.292, 3.991, 19.86], [10.276, 9.568, 23.808], [1.149, 2.566, 22.335], [2.587, 2.567, 23.864], [3.173, 2.439, 20.395], [4.238, 4.116, 15.194], [0.888, 10.457, 16.508], [5.609, 7.712, 18.165], [5.023, 9.563, 23.806], [8.985, 4.312, 23.436], [5.029, 2.563, 23.812], [5.031, 6.067, 23.812], [7.834, 9.563, 23.871], [2.263, 4.316, 22.049], [3.551, 1.182, 18.011], [7.86, 4.293, 19.705], [10.235, 4.312, 21.85], [2.55, 0.713, 19.632], [5.573, 3.655, 12.887], [8.922, 9.213, 19.604], [2.086, 2.305, 16.15], [7.367, 4.962, 17.755], [8.149, 7.718, 17.359], [5.55, 0.341, 10.651], [4.88, 4.227, 17.936], [7.266, 3.658, 14.66], [5.029, 8.689, 15.452], [4.148, 5.024, 10.637], [0.664, 5.012, 16.819], [7.657, 2.572, 16.408], [7.745, 6.858, 12.544], [9.324, 9.555, 16.353], [9.434, 3.88, 18.254], [5.492, 6.08, 16.353], [8.852, 5.247, 13.393], [5.102, 10.1, 17.309], [1.928, 5.771, 14.676], [3.267, 6.386, 16.869], [1.114, 1.254, 14.12]]}, "structure_after_r2SCAN": {"cell_angstrom": [10.5, 10.5, 29.0], "elements": "Si Si O O O O Si Si O Si Si Si O O Si O O O O O Si Si Si O Si Si O O Si Si O Si O O O O O Si Si O O O O O O O O O O O Si O Si O O O Si O O O Si O O O O O O O O Si Si O O O O O Hf Hf Hf O O O Hf O O O O O Hf O Hf O Hf O O O O Hf O O Hf O Hf Hf Hf O O Hf Hf O Hf O O O O O Hf O O O O O Hf Hf Hf O Hf O Hf O O O O O O Hf O O O O O Hf O Hf Pm O O O O Pm O O O O O Ce O Pm O Pm Ce Pm Pm O O", "tags": "111011101000100000101010100111110001000011100110010010100101111001100101112111111212122221212121122212221112112222121112212121122211112222221121111111111111111111111", "positions_angstrom": [[3.929, 9.19, 14.334], [9.911, 1.764, 8.836], [1.602, 5.69, 9.449], [2.651, 1.291, 7.125], [4.068, 9.74, 12.762], [0.346, 3.132, 8.769], [2.84, 8.975, 11.927], [8.625, 1.405, 6.016], [7.209, 9.511, 11.928], [2.862, 2.906, 7.056], [1.826, 6.92, 8.408], [10.411, 3.842, 5.966], [1.327, 9.016, 12.458], [6.499, 3.457, 7.289], [7.624, 4.631, 7.333], [4.256, 3.054, 6.134], [7.015, 5.874, 6.509], [8.949, 10.359, 5.593], [2.432, 5.586, 12.384], [7.37, 8.236, 5.467], [10.366, 8.463, 12.834], [3.783, 0.12, 7.162], [0.847, 4.28, 9.871], [3.461, 9.398, 6.131], [7.95, 8.13, 11.468], [7.291, 8.768, 8.674], [8.755, 1.414, 7.659], [9.374, 1.961, 12.913], [1.845, 0.826, 15.27], [8.452, 4.013, 10.146], [0.347, 4.044, 13.613], [3.817, 6.119, 11.82], [2.096, 7.242, 5.262], [6.136, 8.044, 7.783], [7.091, 1.838, 5.529], [5.023, 5.968, 12.875], [9.135, 4.276, 6.878], [0.604, 6.722, 5.75], [6.324, 7.329, 6.32], [3.176, 3.6, 8.514], [4.469, 2.441, 10.653], [10.492, 7.016, 13.557], [8.798, 2.39, 9.923], [7.843, 4.937, 8.897], [9.776, 2.42, 5.384], [7.424, 7.824, 9.98], [1.53, 8.444, 9.007], [1.421, 3.504, 6.549], [3.222, 7.095, 7.585], [3.306, 0.052, 15.134], [3.409, 7.758, 6.107], [8.639, 8.682, 7.714], [10.543, 2.48, 13.892], [4.869, 7.239, 5.598], [2.671, 10.148, 10.76], [10.0, 7.893, 5.484], [8.78, 8.806, 6.066], [0.644, 0.525, 9.079], [7.026, 10.352, 8.921], [7.551, 4.196, 11.463], [3.492, 3.603, 10.12], [3.521, 7.659, 11.238], [1.97, 3.485, 10.732], [5.224, 0.85, 6.938], [3.758, 9.966, 8.624], [9.512, 9.526, 13.746], [9.927, 4.677, 10.606], [0.204, 5.249, 5.129], [0.657, 6.54, 7.367], [1.992, 9.974, 9.302], [5.748, 2.313, 6.417], [9.564, 8.39, 11.413], [8.56, 5.788, 15.152], [8.912, 6.517, 19.163], [7.767, 2.735, 23.474], [8.651, 1.05, 17.502], [9.201, 6.021, 16.964], [1.966, 6.036, 17.874], [4.483, 7.916, 19.471], [0.691, 1.772, 18.724], [2.939, 7.972, 14.117], [2.517, 6.239, 23.467], [-0.028, 8.044, 19.352], [10.209, 2.738, 23.416], [3.475, 9.487, 18.914], [7.769, 6.233, 23.469], [2.51, 9.738, 23.471], [10.162, 7.99, 21.46], [8.914, 7.986, 23.046], [6.37, 6.311, 19.87], [6.327, 9.734, 21.946], [0.377, 7.483, 17.46], [8.914, 0.984, 23.048], [1.106, 6.455, 19.794], [7.44, 4.481, 21.657], [2.294, 4.033, 18.0], [6.108, 3.347, 19.668], [3.661, 0.986, 23.046], [4.913, 0.985, 21.462], [7.442, 0.982, 21.66], [0.592, 3.194, 17.16], [4.913, 7.984, 21.46], [3.661, 7.987, 23.043], [3.663, 4.487, 23.048], [9.393, 0.977, 19.356], [9.994, 2.511, 15.483], [8.583, 2.646, 19.863], [1.077, 6.239, 21.94], [7.381, 7.9, 18.852], [3.591, 6.122, 19.276], [6.327, 6.233, 21.945], [7.441, 7.986, 21.658], [4.913, 4.485, 21.463], [10.164, 0.986, 21.461], [6.162, 9.316, 19.731], [10.21, 6.238, 23.414], [4.045, 2.972, 16.422], [6.412, 1.471, 12.358], [7.722, 0.603, 15.014], [2.191, 7.99, 21.652], [2.192, 0.989, 21.655], [0.962, 9.827, 19.817], [6.326, 2.732, 21.946], [7.987, 0.549, 13.088], [1.074, 9.739, 21.941], [5.694, 1.826, 16.344], [4.204, 4.135, 19.476], [10.205, 9.739, 23.416], [1.078, 2.738, 21.943], [2.516, 2.738, 23.472], [3.105, 2.594, 20.05], [4.383, 4.067, 14.834], [0.892, 10.454, 16.193], [5.554, 7.825, 17.768], [4.952, 9.734, 23.414], [8.914, 4.483, 23.044], [4.958, 2.734, 23.42], [4.96, 6.238, 23.42], [7.762, 9.735, 23.479], [2.192, 4.488, 21.657], [3.576, 1.294, 17.731], [7.789, 4.448, 19.328], [10.164, 4.484, 21.458], [2.503, 0.85, 19.287], [5.568, 3.677, 12.651], [8.867, 9.374, 19.193], [2.105, 2.331, 15.93], [7.268, 5.193, 17.439], [8.158, 7.89, 16.962], [5.493, 0.314, 10.634], [4.825, 4.346, 17.55], [7.298, 3.645, 14.29], [5.212, 8.852, 15.231], [4.219, 4.994, 10.624], [0.628, 5.156, 16.447], [7.692, 2.663, 16.075], [7.763, 6.9, 12.486], [9.278, 9.741, 16.078], [9.35, 4.023, 17.834], [5.435, 6.137, 16.01], [8.896, 5.238, 13.158], [5.062, 10.187, 17.1], [1.898, 5.944, 14.419], [3.208, 6.466, 16.443], [1.229, 1.338, 13.843]]}, "notes_on_the_results": {"known_limit": "Where our DFT code holds a lanthanide's 4f shell in the core, it uses pslibrary's PAW files with an added f projector. That projector was set by agreement with VASP, so a repeat in VASP isn't wholly independent. "}, "run_times": ["melt and quench of 2 cells with the learned potential PET-MAD, 64 runs (165 atoms): 2,588 to 6,067 s each on 4 vCPUs (AMD EPYC, Intel Xeon).", "r²SCAN relaxation in our DFT code, 128 runs (165 atoms): 529 to 2,604 s each on 16 vCPUs (AMD EPYC, Intel Xeon).", "HSE06 single point in our DFT code, 4 runs (165 atoms): 817 to 1,322 s each on 16 vCPUs (AMD EPYC, Intel Xeon)."]}